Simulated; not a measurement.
{"material": "amorphous Nb₀.₈P₀.₂O₂.₅ on 4H-SiC", "family": "amorphous insulators on GaN and silicon carbide", "design": {"channel": "4H-SiC", "host": "Nb", "guest": "P", "share": 0.2, "nitrogen": 0}, "what": "one cell of amorphous Nb₀.₈P₀.₂O₂.₅", "formula": "Nb24O75P6", "method": "Quenched from the melt with the learned potential PET-MAD, which also gave the vibrations, and relaxed with its cell in r²SCAN (our DFT code). The gap with vibrations is from one snapshot, so its difference from the gap at rest is noisy. A gap is at Γ. It passes over one filled level for every 20 anions, and up to as many empty ones that are spread over fewer than ten atoms. Our DFT code is version 0.2.0, and VASP is version 6.6.1, in our patched build r10. PET-MAD gives forces in two ways, as the gradient of its energy and by a quicker direct prediction, which needn't agree with it. This cell was quenched with the gradient, and the glasses in the method's own check against measurements with the direct forces. The optical permittivity is from r²SCAN in VASP.", "check_against_measurements": {"summary": "Barriers for holes were compared with 18 photoemission values from three groups, mostly of simple oxides on GaN. A change of insulator within one group's values was 0.63 eV off, against 1.03 eV for predicting no change, but among the metal oxides alone it was hardly better than predicting no change. Barriers for electrons failed the same check (1.6 eV off, no better than no change), and oxynitrides, the interface's own dipole and the other properties are unchecked.", "properties": {"barrier for holes": {"bar": "missed, with an error in a change of 0.63 eV, where 0.5 was allowed and predicting no change gives 1.03", "least_change_taken_as_resolved": "0.65 eV"}}, "failed": {"barrier for electrons": "an error in a change of 1.63 eV, against a bar of 0.50 and 1.60 for predicting no change"}}, "known_limit": "Against 12 measured cases on GaN and SiC, ten of this method's conduction edges were within about 0.8 eV, as often high as low. MgO's was about 3 eV too low, and that of an oxide of Al and Ti 1.5 eV too high. So a change in the barrier for electrons between insulators was no better than predicting none.", "caveats": ["By our own rule, a cell is partly crystallised if its cations' strongest Bragg peak is over half a perfect crystal's. Glassy ones have 0.15 to 0.4 of it, and some lie between.", "The hybrid's gaps of these glasses can miss those of real films by about 2 eV either way. Silica's is 9.9 eV against a measured 8.9 (Afanas'ev and Stesmans, 2000), and MgO's barriers on GaN are 2.3 eV for holes and 0.1 for electrons, against a measured 1.2 and 2.8 (Supardan and colleagues, 2019)."], "quench_ps": 13.8, "partly_crystallised": false, "density_g_cm3": 3.406, "optical_permittivity_zz": 3.651, "gap_ev": {"r2scan": 3.47, "hse06": 4.513, "dielectric_dependent_pbe0": 5.496, "dielectric_dependent_pbe0_with_vibrations": 5.09}, "cations": {"Nb": {"anions_around": 5.25, "median_bond_angstrom": 1.945}, "P": {"anions_around": 4.0, "median_bond_angstrom": 1.533}}, "largest_force_left_ev_angstrom": 0.05, "structure_from_learned_potential": {"lattice_angstrom": [[12.035, 0.0, 0.0], [0.0, 12.035, 0.0], [0.0, 0.0, 12.035]], "sites_fractional": [["O", 0.7052, 0.1885, 0.7848], ["Nb", 0.0636, 0.9494, 0.6907], ["Nb", 0.3629, 0.8331, 0.2561], ["O", 0.6946, 0.8005, 0.667], ["Nb", 0.2726, 0.573, 0.3706], ["O", 0.2365, 0.9305, 0.2006], ["O", 0.5048, 0.7381, 0.286], ["Nb", 0.8622, 0.1064, 0.1509], ["O", 0.332, 0.2219, 0.8849], ["O", 0.2928, 0.3957, 0.7804], ["Nb", 0.6975, 0.4725, 0.6223], ["O", 0.2741, 0.7137, 0.2879], ["O", 0.696, 0.696, 0.3595], ["Nb", 0.4645, 0.9382, 0.9832], ["O", 0.5779, 0.5641, 0.5828], ["O", 0.8573, 0.7929, 0.0314], ["O", 0.7274, 0.4896, 0.7696], ["O", 0.0373, 0.0855, 0.605], ["O", 0.6033, 0.1495, 0.3498], ["Nb", 0.3626, 0.3674, 0.9404], ["O", 0.5758, 0.8253, 0.9616], ["O", 0.3446, 0.5791, 0.6878], ["Nb", 0.5175, 0.0254, 0.3983], ["O", 0.1522, 0.9224, 0.0151], ["O", 0.3637, 0.4605, 0.3306], ["O", 0.7024, 0.4345, 0.3672], ["O", 0.1727, 0.5711, 0.7992], ["O", 0.3786, 0.0894, 0.6986], ["O", 0.0108, 0.1285, 0.2457], ["O", 0.4223, 0.8493, 0.1121], ["O", 0.4037, 0.9157, 0.8469], ["Nb", 0.9942, 0.8794, 0.9901], ["O", 0.1783, 0.0345, 0.7825], ["P", 0.3459, 0.1484, 0.3117], ["O", 0.6022, 0.9911, 0.7657], ["O", 0.3293, 0.0252, 0.0322], ["O", 0.4191, 0.823, 0.6434], ["O", 0.5196, 0.6684, 0.7687], ["P", 0.2926, 0.5243, 0.7876], ["O", 0.9201, 0.6353, 0.8015], ["Nb", 0.5983, 0.4269, 0.0633], ["O", 0.8135, 0.2439, 0.2304], ["O", 0.5527, 0.5754, 0.0156], ["O", 0.3549, 0.2602, 0.2564], ["O", 0.5284, 0.011, 0.5473], ["O", 0.7337, 0.4251, 0.9838], ["P", 0.2236, 0.9921, 0.0909], ["Nb", 0.7668, 0.9208, 0.6968], ["O", 0.0198, 0.8779, 0.8436], ["O", 0.3868, 0.1373, 0.4307], ["Nb", 0.7721, 0.5656, 0.2986], ["Nb", 0.996, 0.4738, 0.488], ["O", 0.7742, 0.1438, 0.0195], ["O", 0.4155, 0.0628, 0.2484], ["Nb", 0.7558, 0.2029, 0.6124], ["O", 0.618, 0.8963, 0.3588], ["O", 0.216, 0.2225, 0.609], ["Nb", 0.2411, 0.1722, 0.7616], ["O", 0.7463, 0.0472, 0.5989], ["O", 0.5221, 0.3462, 0.9469], ["P", 0.591, 0.7704, 0.3736], ["O", 0.2041, 0.5196, 0.2161], ["O", 0.3589, 0.6351, 0.4891], ["O", 0.1429, 0.5181, 0.4371], ["O", 0.7689, 0.2373, 0.4592], ["P", 0.9164, 0.6948, 0.0938], ["Nb", 0.4651, 0.9668, 0.6974], ["O", 0.9138, 0.8936, 0.6578], ["O", 0.8345, 0.4832, 0.5561], ["Nb", 0.5866, 0.6802, 0.9059], ["O", 0.0415, 0.4119, 0.648], ["O", 0.56, 0.0601, 0.9784], ["Nb", 0.8324, 0.521, 0.8944], ["Nb", 0.6965, 0.2798, 0.32], ["O", 0.2129, 0.1216, 0.3151], ["Nb", 0.2841, 0.397, 0.1856], ["Nb", 0.0587, 0.2427, 0.6165], ["Nb", 0.6971, 0.087, 0.8942], ["O", 0.0207, 0.3186, 0.4732], ["O", 0.9471, 0.4374, 0.8407], ["O", 0.2383, 0.3589, 0.0337], ["O", 0.7064, 0.5301, 0.1722], ["Nb", 0.0261, 0.5479, 0.7345], ["O", 0.8752, 0.6773, 0.2115], ["O", 0.098, 0.2383, 0.775], ["P", 0.1271, 0.1686, 0.2258], ["O", 0.7936, 0.9711, 0.8545], ["O", 0.9146, 0.5123, 0.3563], ["O", 0.1666, 0.1096, 0.1135], ["O", 0.0368, 0.7426, 0.0843], ["Nb", 0.4608, 0.6749, 0.6084], ["O", 0.549, 0.7535, 0.4905], ["O", 0.7895, 0.0071, 0.2184], ["O", 0.6481, 0.3263, 0.6176], ["O", 0.9048, 0.5852, 0.0295], ["O", 0.9538, 0.0147, 0.0484], ["O", 0.0149, 0.6048, 0.5916], ["O", 0.416, 0.4285, 0.1011], ["O", 0.1419, 0.2916, 0.2168], ["O", 0.7332, 0.6598, 0.8968], ["O", 0.1474, 0.8625, 0.6169], ["O", 0.8903, 0.2429, 0.6588], ["O", 0.3984, 0.9061, 0.3849], ["O", 0.6093, 0.332, 0.1879], ["O", 0.3544, 0.5364, 0.8996]]}, "structure_after_r2scan": {"lattice_angstrom": [[12.227, -0.216, -0.179], [-0.216, 12.056, 0.325], [-0.179, 0.325, 11.973]], "sites_fractional": [["O", 0.7003, 0.1959, 0.8048], ["Nb", 0.0326, 0.9476, 0.6843], ["Nb", 0.362, 0.8268, 0.2575], ["O", 0.6555, 0.8032, 0.7298], ["Nb", 0.2644, 0.5611, 0.3705], ["O", 0.2478, 0.9333, 0.1964], ["O", 0.4996, 0.7328, 0.2917], ["Nb", 0.8813, 0.109, 0.1639], ["O", 0.3346, 0.2135, 0.8484], ["O", 0.2823, 0.4, 0.7558], ["Nb", 0.6915, 0.476, 0.623], ["O", 0.266, 0.7154, 0.2956], ["O", 0.6908, 0.692, 0.3614], ["Nb", 0.4627, 0.9243, 0.9783], ["O", 0.5731, 0.5568, 0.5691], ["O", 0.8573, 0.8009, 0.0323], ["O", 0.7255, 0.5082, 0.768], ["O", 0.0026, 0.0886, 0.6079], ["O", 0.621, 0.1364, 0.3425], ["Nb", 0.3663, 0.3527, 0.9089], ["O", 0.5677, 0.8167, 0.9489], ["O", 0.3236, 0.5973, 0.6799], ["Nb", 0.5272, 0.0157, 0.3964], ["O", 0.1498, 0.9356, 0.0138], ["O", 0.3397, 0.4322, 0.3577], ["O", 0.7069, 0.4299, 0.3588], ["O", 0.1675, 0.5647, 0.803], ["O", 0.3693, 0.0739, 0.673], ["O", 0.0374, 0.1342, 0.2395], ["O", 0.418, 0.8398, 0.108], ["O", 0.3924, 0.9084, 0.8412], ["Nb", 0.992, 0.894, 0.9959], ["O", 0.1695, 0.0184, 0.7582], ["P", 0.3682, 0.1479, 0.3058], ["O", 0.5869, 0.0033, 0.7762], ["O", 0.3357, 0.0236, 0.0201], ["O", 0.4231, 0.8144, 0.6391], ["O", 0.5169, 0.6361, 0.7535], ["P", 0.2837, 0.5252, 0.7776], ["O", 0.9288, 0.6407, 0.7975], ["Nb", 0.6001, 0.4406, 0.067], ["O", 0.8307, 0.2377, 0.2466], ["O", 0.5628, 0.5794, 0.9833], ["O", 0.3865, 0.2601, 0.2478], ["O", 0.5373, 0.9974, 0.5469], ["O", 0.734, 0.4349, 0.9872], ["P", 0.2334, 0.9979, 0.0842], ["Nb", 0.7445, 0.9254, 0.7271], ["O", 0.0064, 0.8907, 0.8481], ["O", 0.4087, 0.1325, 0.4267], ["Nb", 0.7645, 0.5689, 0.2991], ["Nb", 0.9847, 0.4784, 0.4907], ["O", 0.7757, 0.1418, 0.039], ["O", 0.4289, 0.0618, 0.2451], ["Nb", 0.7464, 0.2083, 0.6288], ["O", 0.6212, 0.8919, 0.3491], ["O", 0.193, 0.2128, 0.5877], ["Nb", 0.2379, 0.1536, 0.7314], ["O", 0.7349, 0.0523, 0.6235], ["O", 0.5131, 0.3532, 0.957], ["P", 0.5912, 0.7669, 0.374], ["O", 0.2374, 0.5296, 0.2063], ["O", 0.3657, 0.6234, 0.478], ["O", 0.1324, 0.522, 0.4339], ["O", 0.7564, 0.2415, 0.4752], ["P", 0.915, 0.7016, 0.0965], ["Nb", 0.4605, 0.9591, 0.6959], ["O", 0.8774, 0.8874, 0.6771], ["O", 0.8263, 0.4853, 0.5564], ["Nb", 0.6024, 0.6887, 0.8741], ["O", 0.0323, 0.4094, 0.6538], ["O", 0.56, 0.0481, 0.9931], ["Nb", 0.8309, 0.5303, 0.8979], ["Nb", 0.7072, 0.2722, 0.3176], ["O", 0.2366, 0.124, 0.3082], ["Nb", 0.3211, 0.4071, 0.1924], ["Nb", 0.0415, 0.245, 0.6226], ["Nb", 0.6929, 0.0918, 0.9167], ["O", 0.0023, 0.3247, 0.4763], ["O", 0.9365, 0.4412, 0.8448], ["O", 0.2909, 0.3478, 0.0355], ["O", 0.6921, 0.5436, 0.1695], ["Nb", 0.0213, 0.5463, 0.7379], ["O", 0.8687, 0.679, 0.2117], ["O", 0.1049, 0.2255, 0.7704], ["P", 0.1529, 0.1747, 0.2165], ["O", 0.7834, 0.9768, 0.8742], ["O", 0.9074, 0.5198, 0.3568], ["O", 0.1877, 0.1174, 0.1061], ["O", 0.033, 0.754, 0.0951], ["Nb", 0.459, 0.6684, 0.6022], ["O", 0.5589, 0.756, 0.4954], ["O", 0.8243, 0.0007, 0.2389], ["O", 0.6421, 0.3288, 0.632], ["O", 0.9077, 0.5941, 0.0329], ["O", 0.958, 0.0283, 0.0494], ["O", 0.0115, 0.6044, 0.5903], ["O", 0.4543, 0.4622, 0.1458], ["O", 0.1709, 0.2975, 0.2059], ["O", 0.7483, 0.6705, 0.8969], ["O", 0.0946, 0.8621, 0.5995], ["O", 0.882, 0.2473, 0.6747], ["O", 0.4044, 0.8991, 0.3837], ["O", 0.6296, 0.327, 0.1829], ["O", 0.3539, 0.5237, 0.8866]]}, "run_times": ["r²SCAN and HSE06 on the channel's crystal in our DFT code (8 atoms): 8 s on 16 vCPUs (Intel Xeon).", "melt and quench of the insulator on the channel with PET-MAD, 10 runs (271 atoms): 1,289 to 2,453 s each on 16 vCPUs (AMD EPYC).", "r²SCAN relaxation of the stack in our DFT code, 10 runs (367 atoms): 304 to 1,024 s each on 16 vCPUs (AMD EPYC, Intel Xeon).", "melt, quench and vibrations of the glass with PET-MAD, on its energy's gradient, 6 runs (105 atoms): 2,734 to 3,630 s each on 4 vCPUs (AMD EPYC).", "r²SCAN relaxation of the glass in our DFT code, 6 runs (105 atoms): 144 to 563 s each on 16 vCPUs (AMD EPYC, Intel Xeon).", "levels of the glass in our DFT code, once with HSE06 and twice with dielectric-dependent PBE0, 6 runs (105 atoms): 278 to 946 s each on 16 vCPUs (AMD EPYC, Intel Xeon)."]}